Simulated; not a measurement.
{"material": "amorphous SiO₂/largely crystalline HfO₂ with an oxide layer of 75% Zr and 25% Lu", "family": "dipole layers between amorphous silica and largely crystalline hafnia", "design": {"dopant": "Zr", "codopant": "Lu", "share": 25}, "added_cations_1e14_per_cm2": {"Lu": 1.81, "Zr": 5.44}, "method": "Learned potentials made this structure. NEP89 quenched the two films, and PET-MAD relaxed them, and then, with every mass set to 25 u, melted the middle of the stack at 5000 K, held it at 3200 K for 4.5 ps, cooled it to 1400 K in 9 ps and then to 100 K, and relaxed it. r²SCAN at 500 eV (PAW, Γ point, dipole correction) then relaxed it for up to 12 steps, towards 0.12 eV/Å. Atoms tagged 0 stayed where the potentials put them, and those tagged 2 moved as one body. The undoped stacks' and crystalline oxides' values were calculated beforehand in the DFT code, with the same PAW files. A threshold shift is the vacuum step of a blank, which is the same stack with a layer of HfO₂, less this stack's.", "check_against_measurements": "This method missed its check: for six elements, differences between mean shifts were 0.32 V off, where 0.25 was allowed and predicting no change gives 0.44. That supports a large change's direction, and not its size. The other quantities are unchecked. No measured shift was compared for Lu. No measured shift was compared for Zr.", "limits": "There is no silicon channel, gate metal or fixed charge, and the layer was put at the interface by hand. The potentials have no explicit long-range electrostatics. PET-MAD's energies favour large dipoles more than r²SCAN's do, so it probably exaggerates differences between layers. The slab's free faces can set its gap. The melt's height is fixed by an assumed volume for each oxide, which the added thickness mostly repeats.", "note": "This is one small glass. Its step scatters from glass to glass by 0.6 to 1.2 V, depending on the layer, so only the mean of many is a prediction. A state's shares are as the DFT code divides it among the atoms, and another division would give other shares.", "zero_of_the_shifts": "The blank only adds HfO₂ to HfO₂, which should shift nothing, yet its vacuum step lies 0.26 ± 0.05 V from that of the stack with no layer, for an unknown cause. So the zero of these shifts is unsure by about that much, and those from the blank were mostly more negative than the measured ones. This layer's mean shift is negative from the blank and positive from the stack with no layer, so the calculation doesn't show which way it moves a threshold.", "threshold_shift_of_all_cells_V": {"mean": -0.093, "standard_error": 0.061, "cells": 127, "mean_from_the_stack_with_no_layer": 0.165}, "r2SCAN": {"vacuum_step_hafnia_less_silica_eV": -1.431, "slab_gap_eV": 4.078, "highest_filled_state_shares": {"Si": 0.03, "O": 0.93, "Hf": 0.0, "Zr": 0.01, "Lu": 0.03}, "lowest_empty_state_shares": {"Si": 0.0, "O": 0.38, "Hf": 0.59, "Zr": 0.03, "Lu": 0.0}, "threshold_shift_V": -0.353, "largest_force_left_eV_per_angstrom": 0.099, "dopants": {"Lu": {"effective_coordination_number": 5.48, "oxygen_bond_angstrom": 2.22, "share_of_its_oxygens_on_Si": 0.58, "share_of_its_oxygens_on_Hf": 0.25}, "Zr": {"effective_coordination_number": 5.45, "oxygen_bond_angstrom": 2.089, "share_of_its_oxygens_on_Si": 0.32, "share_of_its_oxygens_on_Hf": 0.61}}, "Si_O_Si_bridges": 42, "oxygens_on_one_Si": 12, "O_O_bonds": 0}, "structure_from_the_learned_potentials": {"cell_angstrom": [10.5, 10.5, 29.0], "elements": "Si Si Si O O Si O Si O O O O O Si O Si O Si O O O Si O O Si O O O O O Si Si Si O Si Si O Si O O O O Si O Si O O O O O Si Si O O O Si Si O O O Si O O Si O O O O O O O O O O Hf O Hf Hf Hf O O Hf O O O O O O Hf Hf O Hf Hf O O Hf Hf O O Hf Hf Hf O O O Hf O Hf O Hf Hf O O O O O Hf O O Hf O O O O O O O O O O Hf O O O O O Hf O O Hf O O O Hf O Zr O O O Lu Zr Zr O Zr O O O O O O O Lu Zr O Zr O O", "tags": "01111111100001010101110111110010001100111110011111000000000100001001011121112222112112211221212212122121211122121112112211112121121122212122222111111111111111111111111", "positions_angstrom": [[6.223, 4.49, 6.385], [6.255, 4.656, 9.402], [8.199, 2.558, 10.456], [2.956, 3.055, 11.633], [7.21, 7.105, 13.52], [0.072, 5.802, 11.003], [0.484, 4.986, 9.632], [8.576, 10.15, 14.639], [9.14, 6.115, 11.7], [4.187, 0.811, 5.734], [7.568, 8.087, 5.836], [6.368, 3.982, 7.913], [7.666, 4.291, 5.637], [3.832, 6.248, 10.138], [9.73, 7.758, 7.317], [3.845, 1.644, 11.694], [4.166, 2.169, 7.928], [6.696, 3.929, 13.999], [9.373, 4.705, 7.571], [8.887, 2.65, 11.913], [5.285, 1.666, 12.341], [8.782, 2.152, 13.424], [4.89, 8.663, 6.189], [9.561, 6.239, 14.371], [8.437, 6.133, 13.176], [6.99, 6.072, 9.859], [6.763, 9.079, 10.382], [8.682, 0.542, 16.018], [3.679, 10.112, 8.028], [10.27, 10.38, 7.045], [7.271, 10.261, 9.333], [9.988, 9.17, 8.059], [6.169, 7.696, 6.645], [6.127, 0.39, 8.21], [6.333, 7.592, 9.838], [2.462, 4.469, 12.225], [9.416, 6.224, 5.288], [9.2, 7.764, 5.782], [9.374, 3.01, 9.473], [0.82, 4.838, 12.13], [9.903, 2.801, 14.431], [9.004, 0.563, 13.38], [1.688, 8.106, 9.813], [8.571, 9.499, 8.736], [10.389, 3.931, 8.584], [4.895, 7.397, 10.548], [7.742, 1.037, 10.182], [6.894, 3.528, 10.366], [0.53, 7.294, 10.632], [7.707, 8.189, 16.493], [9.216, 4.729, 5.941], [3.746, 9.859, 6.408], [6.428, 7.874, 8.268], [5.076, 3.48, 5.779], [2.205, 9.547, 5.867], [0.645, 10.102, 5.711], [0.906, 2.618, 6.042], [0.977, 9.071, 8.679], [0.717, 1.18, 5.24], [4.649, 4.997, 9.515], [3.995, 2.358, 6.308], [5.842, 6.102, 6.347], [2.51, 2.918, 5.916], [4.596, 0.791, 8.691], [4.104, 1.001, 10.204], [0.59, 2.769, 7.662], [10.373, 3.712, 5.365], [2.447, 8.875, 10.992], [10.183, 8.895, 5.016], [3.71, 2.454, 14.65], [5.316, 4.22, 13.234], [2.718, 6.975, 9.188], [9.816, 4.62, 22.162], [6.42, 0.34, 18.211], [8.194, 4.726, 18.38], [0.801, 5.956, 20.034], [1.067, 0.485, 22.454], [6.316, 8.393, 23.551], [2.812, 3.146, 23.554], [6.316, 9.867, 22.162], [4.886, 3.042, 19.501], [9.613, 2.06, 19.92], [6.316, 1.894, 21.969], [4.397, 0.58, 16.237], [5.193, 8.516, 19.193], [4.564, 1.85, 23.927], [1.066, 1.855, 23.927], [1.06, 1.178, 20.114], [6.33, 1.618, 19.838], [9.816, 3.148, 23.554], [2.817, 9.87, 22.168], [9.855, 7.389, 19.864], [6.313, 3.145, 23.553], [0.997, 6.43, 16.195], [1.066, 7.103, 23.927], [9.819, 8.397, 23.556], [4.456, 9.867, 17.949], [2.816, 1.897, 21.968], [4.796, 8.504, 16.49], [4.566, 0.483, 22.453], [4.564, 5.731, 22.447], [8.151, 9.746, 17.813], [6.319, 7.143, 21.965], [3.0, 6.075, 17.74], [8.062, 1.85, 23.925], [1.04, 10.21, 18.35], [1.091, 3.664, 16.438], [3.026, 2.107, 19.936], [8.067, 7.1, 23.92], [1.065, 5.736, 22.451], [6.326, 7.103, 19.838], [1.062, 4.297, 23.98], [7.765, 3.089, 19.507], [9.608, 6.245, 17.991], [4.719, 5.871, 20.323], [4.564, 4.291, 23.975], [9.679, 7.543, 16.053], [2.477, 3.867, 19.14], [9.822, 1.899, 21.97], [2.817, 8.395, 23.554], [2.131, 8.429, 14.528], [6.296, 4.42, 15.479], [0.536, 8.949, 19.803], [8.095, 0.699, 20.391], [8.064, 4.292, 23.976], [8.151, 5.945, 20.284], [9.818, 9.87, 22.167], [8.05, 8.408, 19.326], [6.966, 9.868, 14.543], [6.315, 4.617, 22.162], [2.885, 7.553, 16.186], [9.543, 8.882, 14.611], [4.567, 7.098, 23.92], [2.815, 7.146, 21.967], [9.827, 7.149, 21.968], [6.328, 5.62, 18.29], [8.065, 5.732, 22.449], [2.956, 0.894, 18.356], [2.813, 4.619, 22.165], [8.066, 0.481, 22.454], [4.568, 9.54, 23.978], [8.065, 9.542, 23.979], [1.068, 9.545, 23.984], [4.37, 4.83, 18.623], [4.318, 6.564, 15.034], [4.314, 4.484, 14.992], [2.524, 8.996, 17.609], [2.513, 4.672, 13.835], [10.114, 8.988, 17.375], [0.532, 4.705, 14.642], [9.924, 2.259, 16.578], [1.116, 5.155, 18.163], [7.97, 4.602, 13.319], [5.979, 8.03, 14.872], [8.629, 3.789, 16.71], [4.56, 0.666, 20.345], [10.201, 3.59, 18.749], [7.241, 2.352, 14.061], [4.774, 9.143, 13.63], [9.602, 0.866, 18.293], [2.954, 0.618, 12.647], [5.309, 0.842, 14.225], [2.936, 9.175, 12.894], [4.01, 3.68, 16.905], [2.944, 1.975, 16.387], [1.107, 1.008, 16.561], [3.118, 5.744, 11.495]]}, "structure_after_r2SCAN": {"cell_angstrom": [10.5, 10.5, 29.0], "elements": "Si Si Si O O Si O Si O O O O O Si O Si O Si O O O Si O O Si O O O O O Si Si Si O Si Si O Si O O O O Si O Si O O O O O Si Si O O O Si Si O O O Si O O Si O O O O O O O O O O Hf O Hf Hf Hf O O Hf O O O O O O Hf Hf O Hf Hf O O Hf Hf O O Hf Hf Hf O O O Hf O Hf O Hf Hf O O O O O Hf O O Hf O O O O O O O O O O Hf O O O O O Hf O O Hf O O O Hf O Zr O O O Lu Zr Zr O Zr O O O O O O O Lu Zr O Zr O O", "tags": "01111111100001010101110111110010001100111110011111000000000100001001011121112222112112211221212212122121211122121112112211112121121122212122222111111111111111111111111", "positions_angstrom": [[6.223, 4.49, 6.385], [6.302, 4.67, 9.398], [8.224, 2.56, 10.454], [3.062, 3.038, 11.61], [7.394, 7.041, 13.516], [0.185, 5.77, 10.989], [0.556, 4.948, 9.619], [8.819, 10.107, 14.58], [9.249, 6.07, 11.673], [4.187, 0.811, 5.734], [7.568, 8.087, 5.836], [6.368, 3.982, 7.913], [7.666, 4.291, 5.637], [3.885, 6.278, 10.103], [9.73, 7.758, 7.317], [3.941, 1.625, 11.695], [4.166, 2.169, 7.928], [6.911, 3.864, 14.0], [9.373, 4.705, 7.571], [8.99, 2.624, 11.873], [5.401, 1.654, 12.292], [8.987, 2.107, 13.381], [4.89, 8.663, 6.189], [9.775, 6.21, 14.338], [8.624, 6.08, 13.176], [7.045, 6.086, 9.852], [6.792, 9.09, 10.384], [8.951, 0.485, 15.962], [3.679, 10.112, 8.028], [10.27, 10.38, 7.045], [7.277, 10.275, 9.329], [9.988, 9.17, 8.059], [6.169, 7.696, 6.645], [6.127, 0.39, 8.21], [6.379, 7.602, 9.839], [2.581, 4.456, 12.19], [9.416, 6.224, 5.288], [9.2, 7.764, 5.782], [9.369, 3.017, 9.447], [0.94, 4.807, 12.122], [10.118, 2.739, 14.386], [9.24, 0.521, 13.316], [1.745, 8.13, 9.803], [8.571, 9.499, 8.736], [10.389, 3.931, 8.584], [4.946, 7.408, 10.562], [7.754, 1.046, 10.178], [6.932, 3.548, 10.378], [0.633, 7.26, 10.622], [7.976, 8.15, 16.456], [9.216, 4.729, 5.941], [3.746, 9.859, 6.408], [6.428, 7.874, 8.268], [5.076, 3.48, 5.779], [2.205, 9.547, 5.867], [0.645, 10.102, 5.711], [0.906, 2.618, 6.042], [0.977, 9.071, 8.679], [0.717, 1.18, 5.24], [4.701, 5.028, 9.487], [3.995, 2.358, 6.308], [5.842, 6.102, 6.347], [2.51, 2.918, 5.916], [4.596, 0.791, 8.691], [4.134, 0.978, 10.207], [0.59, 2.769, 7.662], [10.373, 3.712, 5.365], [2.516, 8.881, 10.991], [10.183, 8.895, 5.016], [3.933, 2.424, 14.608], [5.556, 4.201, 13.202], [2.787, 7.017, 9.151], [10.111, 4.555, 22.121], [6.711, 0.304, 18.154], [8.483, 4.65, 18.351], [1.09, 5.896, 19.988], [1.362, 0.42, 22.414], [6.611, 8.328, 23.511], [3.107, 3.082, 23.513], [6.611, 9.802, 22.122], [5.176, 2.978, 19.434], [9.9, 1.995, 19.882], [6.61, 1.83, 21.928], [4.667, 0.543, 16.196], [5.535, 8.469, 19.136], [4.859, 1.785, 23.886], [1.361, 1.79, 23.886], [1.35, 1.112, 20.068], [6.626, 1.56, 19.795], [10.111, 3.084, 23.514], [3.112, 9.805, 22.128], [10.133, 7.311, 19.828], [6.608, 3.08, 23.513], [1.254, 6.364, 16.142], [1.361, 7.038, 23.887], [10.114, 8.332, 23.515], [4.742, 9.832, 17.921], [3.111, 1.832, 21.928], [5.055, 8.459, 16.478], [4.861, 0.418, 22.413], [4.858, 5.666, 22.407], [8.422, 9.686, 17.788], [6.614, 7.078, 21.924], [3.264, 6.031, 17.714], [8.357, 1.785, 23.884], [1.319, 10.152, 18.318], [1.329, 3.597, 16.403], [3.324, 2.051, 19.898], [8.362, 7.035, 23.88], [1.36, 5.671, 22.41], [6.617, 7.028, 19.796], [1.357, 4.232, 23.94], [8.056, 3.023, 19.487], [9.887, 6.182, 17.95], [5.001, 5.809, 20.28], [4.859, 4.226, 23.934], [9.942, 7.516, 16.008], [2.76, 3.807, 19.111], [10.117, 1.834, 21.93], [3.112, 8.33, 23.513], [2.358, 8.432, 14.559], [6.492, 4.312, 15.482], [0.785, 8.894, 19.754], [8.383, 0.63, 20.351], [8.359, 4.228, 23.936], [8.443, 5.875, 20.251], [10.113, 9.805, 22.126], [8.345, 8.333, 19.282], [7.21, 9.826, 14.494], [6.61, 4.552, 22.121], [3.137, 7.51, 16.178], [9.785, 8.839, 14.556], [4.862, 7.033, 23.88], [3.11, 7.082, 21.926], [10.122, 7.084, 21.927], [6.616, 5.542, 18.263], [8.36, 5.667, 22.409], [3.241, 0.863, 18.309], [3.108, 4.554, 22.125], [8.361, 0.416, 22.413], [4.863, 9.475, 23.938], [8.359, 9.477, 23.939], [1.363, 9.48, 23.943], [4.645, 4.774, 18.582], [4.547, 6.527, 15.013], [4.525, 4.452, 14.939], [2.81, 8.95, 17.609], [2.705, 4.651, 13.793], [10.396, 8.954, 17.311], [0.739, 4.662, 14.634], [10.179, 2.174, 16.534], [1.392, 5.087, 18.123], [8.205, 4.541, 13.369], [6.198, 8.015, 14.843], [8.868, 3.686, 16.693], [4.854, 0.602, 20.296], [10.475, 3.537, 18.73], [7.441, 2.28, 14.024], [4.963, 9.135, 13.611], [9.865, 0.815, 18.249], [3.077, 0.598, 12.67], [5.546, 0.795, 14.164], [3.101, 9.154, 12.891], [4.233, 3.658, 16.85], [3.199, 1.927, 16.349], [1.374, 0.947, 16.539], [3.188, 5.747, 11.456]]}, "run_times": ["melt and quench of 2 cells with the learned potential PET-MAD, 64 runs (167 atoms): 2,313 to 8,141 s each on 4 vCPUs (AMD EPYC, Intel Xeon).", "r²SCAN relaxation, 128 runs (167 atoms): 123 to 738 s each on 16 vCPUs (AMD EPYC, Intel Xeon).", "HSE06 single point, 4 runs (167 atoms): 659 to 696 s each on 16 vCPUs (AMD EPYC)."]}